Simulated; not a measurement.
{"film": "amorphous Ta₃N₅", "guest": "Pd", "method": "Plane-wave PAW DFT in our DFT code, at Γ, in fixed periodic cells with one added atom of the guest. Many starts were proposed by a learned potential, and r²SCAN found every structure here, with a cutoff of 330 eV, coarse grids and a held total spin. Energies are single points at those structures, with a free spin and the program's search for lower electronic states, in r²SCAN, r²SCAN+rVV10 and PBEsol at 570 eV, and in HSE06 and DD-PBE0 at 510 eV. (The cutoffs are smooth, and the program's warnings quote their upper ends, 10% higher.) Another method may prefer another site, spin or path than r²SCAN's. DD-PBE0 is PBE0 with 1/ε∞ of exact exchange, here 0.11. A full shell with a wide gap was tested for a magnetic state only in r²SCAN. There is no spin–orbit coupling, and no thermal or zero-point term. A cell's highest filled and lowest empty Kohn–Sham levels are given where they lie at the guest, shifted for its images, which can put them outside the gap.", "cells": "The film is modelled by 5 periodic cells, with no surface, which were chosen from 8 for a low energy and a wide gap. They were quenched from the melt, with springs to keep hot anions from pairing: 3 by the learned potential NEP89, under 1 GPa, at a median of about 40 K/ps and 2 by the learned potential PET-MAD-S 1.6 at a median of about 300 K/ps. The learned potential PET-MAD-S 1.6 then annealed each briefly and kept whichever of 230 or more local disturbances lowered it, and r²SCAN+rVV10 relaxed it to zero stress. This record uses 2 of them.", "check_against_measurements": "We found no measured energy of solution or charge level to check these against. Ten ions' bonds in silica, two silicate glasses and As₂Se₃ were a mean of 3.7% from those in X-ray absorption, and mostly too long, which missed our mark of 3%. The measured ions have compensating charges nearby, which these lack, and six are in a glass of another composition.", "known_errors": "Cells scatter by a median 0.14 eV, and in 10 trials another seed's first search moved the stablest energy by a mean of 0.15 eV (each about 6% of a typical one), and at worst by 0.65 eV. In cells four times as large, 9 energies at charge +1 moved by a mean of 0.02 eV (about 1%), 16 at +2 by 0.10 eV (2%), and 10 at higher charges by 0.25 eV (5%), and at worst by 0.53 eV. About a tenth of charged sites have a potential that is centred away from the guest, and can be further off. VASP's r²SCAN, at the same structures, differed from 21 energies of solution by a mean of 0.04 eV (1.5%). A search twice as hard found a site over 0.1 eV lower for 16 of 81 charges, and ended that much higher for 3. Real films have rarer and deeper sites, and other defects, than a few small cells do, and their density may differ.", "film_alone": {"atoms_in_a_cell": {"N": 70, "Ta": 42}, "density_g_per_cm3": 10.28, "r²SCAN_permittivity_at_Γ_as_a_median_of_three_cells": {"static": 42.15, "optical": 8.98}, "gap_at_Γ_eV": {"r²SCAN": 1.71, "r²SCAN+rVV10": 1.7, "PBEsol": 1.41, "HSE06": 2.33, "DD-PBE0": 2.14}}, "definitions": "An energy of solution is that of moving one atom from its own crystal (fcc Pd, relaxed in each semilocal method on a dense mesh), or from the vacuum, to the lowest site found in a cell. Any electrons go to or from the middle of that method's gap. A real contact sets another Fermi level, and each eV higher adds the charge × 1 eV, so a negative energy needn't mean that the metal dissolves. A charge is the whole cell's, and needn't be the guest's oxidation state. Its images are corrected by Kumagai and Oba's scheme. Charges from −1 to +2 were tried. A learned potential relaxed over 100 starts in a cell, in its voids and its bonds, and at each charge r²SCAN relaxed the lowest few and some others. The guest replaces no atom, so a slow reaction with the film could end lower. A charge has values only if r²SCAN leaves no loose electron, hole or spin in the film in at least half of the cells, though the film's own bonds may take up or give a pair of electrons. A level under 0 or over the gap lies in a band. Two of the film's atoms count as bonded up to 0.33 Å over their covalent radii's sum, unless both are Si, Ge, B or P and they share two or more N, O or C neighbours. A bond is listed as broken or made only if their distance also changes by over 0.5 Å, and a metal's contacts with metals, Si or Ge aren't listed.", "stablest_charge_at_mid-gap": {"r²SCAN": "+2", "r²SCAN+rVV10": "+2", "PBEsol": "+2", "HSE06": "+2", "DD-PBE0": "+2"}, "its_mean_energy_of_solution_eV": {"from_its_crystal": {"r²SCAN": -0.12, "r²SCAN+rVV10": -0.31, "PBEsol": -0.29}, "from_the_free_atom": {"r²SCAN": -4.21, "r²SCAN+rVV10": -4.75, "PBEsol": -4.73, "HSE06": -3.53, "DD-PBE0": -3.64}}, "references'_moments_μB": {"an_atom_of_its_crystal": {"r²SCAN": 0.4, "r²SCAN+rVV10": 0.4, "PBEsol": 0.2}}, "mean_charge_levels_over_the_valence_edge_eV": {"r²SCAN": {"+2/0": 0.94}, "r²SCAN+rVV10": {"+2/0": 0.94}, "PBEsol": {"+2/0": 0.82}, "HSE06": {"+2/0": 1.38}, "DD-PBE0": {"+2/0": 1.23}}, "methods_agree_on": {"the_stablest_charge": true, "the_sign_from_its_crystal": true, "the_sign_from_the_free_atom": true}, "by_charge": {"0": {"mean_from_its_crystal_eV": {"r²SCAN": 0.05, "r²SCAN+rVV10": -0.13, "PBEsol": -0.06}, "mean_from_the_free_atom_eV": {"r²SCAN": -4.04, "r²SCAN+rVV10": -4.57, "PBEsol": -4.5, "HSE06": -3.1, "DD-PBE0": -3.32}, "r²SCAN_lowest_sites": {"cell 1": {"from_its_crystal_eV": 0.09, "film's_bonds_changed": "none", "neighbours_Å": "N 2.04, N 2.08", "guest's_Bader_charge_e": 0.16, "cell's_moment_μB": 0, "highest_filled_level": {"over_the_film's_valence_edge_eV": 0.68, "share_on_the_guest": 0.6}, "atoms_within_3.6_Å_of_the_guest_xyz": "N -1.08 -1.12 1.32; N 1.26 0.79 -1.44; Ta 2.20 -0.99 -1.39; Ta -0.28 -2.73 0.56; N 0.68 2.95 0.52; N 1.17 -2.65 -1.15; N 1.74 0.81 2.51; N 1.42 -2.15 1.86; N -2.29 1.87 -1.33; N -3.03 -0.83 -1.09; Ta 1.90 2.69 -1.02; N -1.66 -2.92 -1.01; Ta -2.01 -0.36 2.87; N -3.00 1.03 1.56; N 3.51 -0.68 0.20"}, "cell 2": {"from_its_crystal_eV": 0.01, "film's_bonds_changed": "none", "neighbours_Å": "N 2.09, N 2.17, N 2.37, N 2.60, Ta 2.69", "guest's_Bader_charge_e": 0.1, "cell's_moment_μB": 0, "highest_filled_level": {"over_the_film's_valence_edge_eV": 0.5, "share_on_the_guest": 0.33}, "atoms_within_3.6_Å_of_the_guest_xyz": "N -1.01 -0.31 -1.80; N 0.99 0.81 1.76; N 1.54 1.15 -1.40; N 0.17 -2.57 -0.36; Ta -2.43 0.95 0.63; Ta -0.45 1.59 -2.21; Ta -1.97 -1.99 -0.64; N -2.15 0.03 2.32; N -2.18 2.14 -1.34; N 1.54 -2.29 1.87; N -3.29 -0.38 -0.61; N 2.73 -1.46 -1.37; N -1.59 2.71 1.26; Ta 2.79 1.62 1.22; Ta -0.59 1.92 2.88; Ta 1.58 -0.70 3.09"}}}, "+1": {"mean_from_its_crystal_eV": {"r²SCAN": 0.04, "r²SCAN+rVV10": -0.14, "PBEsol": 0.01}, "mean_from_the_free_atom_eV": {"r²SCAN": -4.05, "r²SCAN+rVV10": -4.58, "PBEsol": -4.44, "HSE06": -3.27, "DD-PBE0": -3.36}, "r²SCAN_lowest_sites": {"cell 1": {"from_its_crystal_eV": -0.02, "charge_correction_in_that_eV": 0.03, "film's_bonds_changed": "none", "neighbours_Å": "N 2.17, N 2.21, N 2.24", "guest's_Bader_charge_e": 0.5, "cell's_moment_μB": 1.0, "guest's_Hirshfeld_moment_μB": 0.57, "highest_filled_level": {"over_the_film's_valence_edge_eV": 0.62, "share_on_the_guest": 0.38}, "lowest_empty_level": {"over_the_film's_valence_edge_eV": 1.5, "share_on_the_guest": 0.4}, "atoms_within_3.6_Å_of_the_guest_xyz": "N 2.07 0.61 -0.28; N -2.01 -0.91 0.09; N -1.41 1.73 -0.20; N -0.14 -1.25 2.43; Ta -2.71 0.75 0.88; N -0.71 -3.06 0.16; Ta -1.96 -1.88 -1.71; N -0.11 -2.16 -2.39; Ta 3.13 -1.10 -0.27; N 2.07 -2.69 0.06; Ta -0.79 3.03 -1.35; N -1.63 -0.29 -3.00; Ta 2.26 1.05 -2.35; Ta 0.62 -2.88 1.79; N -2.11 0.91 2.71; N 1.28 2.77 -1.90"}, "cell 2": {"from_its_crystal_eV": 0.11, "charge_correction_in_that_eV": 0.02, "film's_bonds_changed": "none", "neighbours_Å": "N 2.12, N 2.18, N 2.28, N 2.30, Ta 2.92", "guest's_Bader_charge_e": 0.36, "cell's_moment_μB": 1.0, "guest's_Hirshfeld_moment_μB": 0.45, "highest_filled_level": {"over_the_film's_valence_edge_eV": 0.36, "share_on_the_guest": 0.3}, "lowest_empty_level": {"over_the_film's_valence_edge_eV": 0.99, "share_on_the_guest": 0.37}, "atoms_within_3.6_Å_of_the_guest_xyz": "N -1.14 -0.18 -1.78; N 0.88 0.91 1.77; N 1.32 1.27 -1.36; N -0.01 -2.28 -0.26; Ta -0.60 1.72 -2.23; Ta -2.14 -1.87 -0.61; Ta -2.62 1.12 0.65; N -2.23 0.17 2.31; N 2.58 -1.37 -1.36; N 1.42 -2.18 1.92; Ta 2.67 1.73 1.26; N -2.30 2.25 -1.30; N -3.41 -0.27 -0.58; Ta 2.22 -2.69 0.00; Ta 1.45 -0.58 3.12; N -1.71 2.83 1.27; Ta 3.04 0.50 -1.83"}}}, "+2": {"mean_from_its_crystal_eV": {"r²SCAN": -0.12, "r²SCAN+rVV10": -0.31, "PBEsol": -0.29}, "mean_from_the_free_atom_eV": {"r²SCAN": -4.21, "r²SCAN+rVV10": -4.75, "PBEsol": -4.73, "HSE06": -3.53, "DD-PBE0": -3.64}, "r²SCAN_lowest_sites": {"cell 1": {"from_its_crystal_eV": -0.07, "charge_correction_in_that_eV": 0.15, "film's_bonds_changed": "none", "neighbours_Å": "N 2.04, N 2.16, N 2.21, N 2.33", "guest's_Bader_charge_e": 0.67, "cell's_moment_μB": 0, "lowest_empty_level": {"over_the_film's_valence_edge_eV": 1.19, "share_on_the_guest": 0.34}, "atoms_within_3.6_Å_of_the_guest_xyz": "N -1.86 -0.83 -0.20; N -1.20 1.69 -0.61; N 0.01 -1.10 1.91; N 2.14 0.68 -0.61; Ta -2.63 0.87 0.53; N -0.59 -3.00 -0.25; Ta 0.80 -2.78 1.33; N -2.02 1.02 2.34; Ta -1.84 -1.82 -2.10; N 2.20 -2.61 -0.33; N 0.02 -2.07 -2.76; Ta 3.24 -0.99 -0.63; Ta -0.66 3.07 -1.73"}, "cell 2": {"from_its_crystal_eV": -0.17, "charge_correction_in_that_eV": -0.02, "film's_bonds_changed": {"broken": {"Ta–N": 2}, "made": {"Ta–N": 4}}, "neighbours_Å": "N 2.03, N 2.07, N 2.08, N 2.14, N 2.62", "guest's_Bader_charge_e": 0.79, "cell's_moment_μB": 0, "atoms_within_3.6_Å_of_the_guest_xyz": "N -0.72 -1.48 1.19; N 1.59 0.39 1.27; N -1.71 -0.42 -1.10; N 0.62 1.72 -1.11; N -1.13 1.49 1.84; Ta 0.89 2.33 1.19; Ta -1.77 -2.42 -0.12; Ta 0.14 1.54 -2.93; N -0.38 -3.14 -1.41; N 1.56 -1.86 2.49; N 2.80 -2.12 -0.05"}}}}, "charges_with_no_value": {"−1": "In r²SCAN an electron lies in the film, away from the guest, in most or all of the cells."}, "run_times": ["the guest's starting places, by geometry alone, 2 runs: 6 to 7 s each on 4 vCPUs (AMD EPYC 9755).", "relaxations with a learned potential, and not DFT, 16 runs (113 atoms): 6 to 16 s each on one shared H100.", "relaxations at each charge, in r²SCAN at the searches' cutoff, in our DFT code, 2 runs (113 atoms): 134 to 142 s each on one H100.", "single points in r²SCAN, then r²SCAN+rVV10, then PBEsol, with the search for lower states, in our DFT code, 8 runs (112 to 113 atoms): 168 to 941 s each on 8 vCPUs (AMD EPYC, AMD EPYC 9755).", "single points in HSE06, then DD-PBE0, with the search for lower states, in our DFT code, 2 runs (112 atoms): 21 to 22 s each on one H200.", "single points in HSE06, then DD-PBE0, with the search for lower states, in our DFT code, 6 runs (113 atoms): 34 to 61 s each on one H100.", "relaxations of the film with the guest taken out, in r²SCAN at the searches' cutoff, in our DFT code, 2 runs (112 atoms): 252 to 321 s each on 4 vCPUs (AMD EPYC 9755).", "single points in r²SCAN, with the search for lower states, in our DFT code (112 atoms): 234 s on 8 vCPUs (AMD EPYC 9755).", "the free atom in r²SCAN, in our DFT code (1 atoms): 465 s on 8 vCPUs (AMD EPYC).", "the free atom in r²SCAN+rVV10, in our DFT code (1 atoms): 400 s on 8 vCPUs (AMD EPYC).", "the free atom in PBEsol, in our DFT code (1 atoms): 123 s on 8 vCPUs (AMD EPYC).", "the free atom in HSE06, in our DFT code (1 atoms): 120 s on 8 vCPUs (AMD EPYC).", "the free atom in DD-PBE0, in our DFT code (1 atoms): 119 s on 8 vCPUs (AMD EPYC 9755).", "the guest's own crystal, relaxed in r²SCAN, in our DFT code (1 atoms): 10 s on 8 vCPUs (AMD EPYC).", "the guest's own crystal, relaxed in r²SCAN+rVV10, in our DFT code (1 atoms): 13 s on 8 vCPUs (AMD EPYC).", "the guest's own crystal, relaxed in PBEsol, in our DFT code (1 atoms): 11 s on 8 vCPUs (AMD EPYC)."]}